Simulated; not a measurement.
{"material": "amorphous Al₅₄Y₃₂Sr₁₄ oxide", "nominal_atomic_percent": {"Al": 22.22, "O": 58.85, "Sr": 5.76, "Y": 13.17}, "how_its_cells_were_made": "The learned potential PET-MAD-S 1.6 cooled 6 melts of about 102 atoms (starting temperature 3800 to 4200 K) at 83 to 92 K/ps, with its pressure corrected to DFT's, to 45% of their starting temperature, and then to 300 K in a few ps. VASP, in r²SCAN+rVV10 without spin, then relaxed each glass's atoms and volume at 0 K. Springs kept the hot anions from pairing. So fast a quench leaves more disorder than a real glass has, and the composition may really crystallise or unmix.", "cell": "Number 1 of 6. One cell's values scatter about the glass's.", "atoms_in_the_cell": {"Al": 23, "O": 60, "Sr": 6, "Y": 13}, "structure": {"method": "A learned potential's quench, last relaxed in r²SCAN+rVV10 by our DFT code.", "cubic_cell_side_angstrom": 11.119, "positions_angstrom": {"Al": [[4.21, 4.53, 10.96], [2.4, 2.01, 5.99], [1.89, 6.81, 0.26], [6.35, 4.69, 5.19], [6.61, 7.38, 3.62], [3.39, 4.48, 5.54], [3.88, 7.21, 4.97], [3.88, 10.65, 7.31], [7.63, 0.43, 0.2], [6.23, 4.63, 2.15], [8.44, 3.57, 0.11], [7.01, 10.62, 3.11], [8.99, 3.64, 6.53], [7.64, 8.63, 0.87], [10.53, 1.2, 5.47], [8.46, 1.71, 8.71], [5.96, 0.5, 8.74], [1.34, 7.59, 3.28], [3.2, 1.54, 9.75], [0.19, 4.03, 0.81], [2.6, 10.9, 1.51], [1.46, 2.08, 3.27], [6.09, 8.72, 6.84]], "O": [[3.24, 0.44, 5.93], [0.35, 5.76, 0.94], [1.06, 10.34, 0.99], [8.58, 1.82, 10.54], [6.28, 8.27, 10.99], [0.67, 7.7, 10.43], [1.29, 3.11, 1.83], [8.43, 0.0, 8.31], [8.38, 7.38, 4.15], [4.1, 2.92, 10.28], [10.91, 10.08, 9.66], [0.84, 5.98, 3.85], [2.4, 3.09, 4.46], [2.67, 5.25, 0.06], [8.94, 2.13, 5.57], [6.97, 3.49, 1.02], [2.36, 8.27, 4.52], [3.97, 9.95, 2.0], [5.22, 5.44, 9.87], [5.91, 10.97, 4.42], [5.73, 10.39, 7.47], [9.02, 7.31, 8.59], [0.68, 5.53, 8.17], [4.56, 4.26, 1.6], [4.99, 3.81, 5.72], [6.27, 7.35, 7.89], [9.97, 4.99, 6.0], [3.14, 0.42, 11.09], [8.88, 7.42, 0.58], [6.98, 4.1, 3.66], [9.56, 2.88, 8.03], [8.46, 4.88, 10.11], [6.99, 8.97, 2.48], [4.89, 8.01, 3.64], [10.39, 7.93, 6.22], [8.5, 10.91, 3.96], [6.17, 0.4, 10.43], [6.43, 6.36, 2.13], [4.5, 8.65, 6.07], [3.77, 5.56, 4.1], [7.45, 4.51, 6.59], [3.04, 6.13, 6.32], [11.03, 1.48, 3.79], [7.08, 0.73, 1.85], [6.83, 1.87, 8.02], [0.7, 1.88, 6.4], [10.94, 8.38, 2.81], [2.64, 0.83, 2.9], [2.92, 9.49, 8.14], [2.42, 7.18, 1.95], [6.24, 6.46, 5.17], [4.23, 0.92, 8.46], [10.03, 10.75, 6.08], [8.59, 10.11, 0.45], [2.77, 3.43, 7.0], [7.74, 9.06, 6.26], [11.11, 3.64, 10.27], [3.19, 7.96, 10.72], [1.58, 1.56, 9.2], [9.67, 3.65, 1.41]], "Sr": [[8.6, 2.27, 3.13], [4.96, 1.73, 1.25], [3.81, 7.14, 8.44], [5.25, 3.64, 8.06], [9.62, 6.02, 2.62], [11.09, 1.14, 10.84]], "Y": [[3.89, 10.08, 4.23], [4.63, 8.0, 1.36], [10.42, 5.97, 9.77], [2.51, 4.95, 2.52], [0.67, 6.28, 6.11], [9.76, 9.41, 7.94], [9.68, 9.13, 4.5], [10.52, 8.95, 0.6], [0.74, 3.31, 8.19], [1.95, 9.65, 9.97], [7.62, 0.19, 6.05], [7.12, 6.64, 9.79], [8.32, 6.71, 6.41]]}}, "density": {"method": "The volume that VASP's r²SCAN+rVV10 gave after the learned potential's quench.", "known_error": "It was 4% from the measured density (root mean square) in 45 oxide glasses and dense films.", "g_per_cm3": 3.94}, "thermal_conductivity": {"method": "Calculated by the harmonic theory of Allen and Feldman, in r²SCAN+rVV10 without spin, by our plane-wave PAW DFT code. That relaxed the cell's atoms again at its volume, to 0.003 eV/Å, and found its force constants by perturbation theory, at 500 eV and Γ. They were interpolated to 4×4×4 wavevectors, with the long-ranged forces of the Born charges. A mode's diffusivity sums its couplings to the others by the heat flux, and we gave that sum's delta function a Gaussian's standard deviation of 1.2 meV, which is four spacings of the lower half of the modes. The modes have Bose–Einstein statistics, and the structure is frozen at every temperature. Anharmonicity, the long free paths of sound waves, any electrons' heat and a film's interfaces are left out.", "known_error": "It usually reads low, and it failed its check on films. For about 55 bulk oxide glasses at room temperature, it gave a median 0.8 of the measured value, and 0.65 to 1.1 for eight in ten. About a quarter of those were measured as diffusivities, which we multiplied by our own heat capacities. For 19 oxide and nitride films the median was 0.8 too, but that range was 0.5 to 1.6, and it predicted the changes between one laboratory's films no better than assuming none. In–Zn and In–Ga–Zn oxides read 0.45 to 0.75, and no oxide of Hf or Zr could be checked. Other temperatures are nearly unchecked, and the cold values can be much lower still, as Si₃N₄'s was at 100 K.", "at_300_k_w_per_m_k": 0.848, "along_x_y_and_z_at_300_k_w_per_m_k": [0.823, 0.846, 0.876], "by_temperature_w_per_m_k": {"100 K": 0.414, "150 K": 0.581, "200 K": 0.701, "250 K": 0.787, "300 K": 0.848, "400 K": 0.926, "500 K": 0.97, "600 K": 0.997}}, "dielectric_response": {"method": "Perturbation theory in r²SCAN+rVV10 by our DFT code, on a shifted 2×2×2 mesh, with the ions' part from the harmonic modes at Γ. One soft mode can dominate that part in a cell.", "known_error": "These weren't themselves checked against measurements. In 356 oxide cells both constants were a median 2% above those of a method in VASP, whose static constant erred by about 25% against measured oxides. That one was 1.6 to 1.8 times too high for five of nine films with much La or Zr, and only 0.4 to 0.6 of the four highest measured constants, those of Nb₂O₅, SrTa₂O₆, LaLuO₃ and a bismuth borate.", "electronic_dielectric_constant": 3.11, "static_dielectric_constant": 9.97, "mean_born_charges_e": {"Al": 2.62, "O": -2.01, "Sr": 2.47, "Y": 3.52}}, "run_times": ["r²SCAN+rVV10 relaxation, perturbation theory with a field and Allen–Feldman sums in our DFT code (102 atoms): 323 s on 16 vCPUs (AMD EPYC)."]}